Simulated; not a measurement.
{"formula": "LaIrPdSn2", "space_group": "P4/nmm", "property": "electric field gradients and quadrupole couplings", "method": {"name": "r²SCAN", "program": "our DFT code", "known_error": "These runs use's own PAW data, which differ from the ground state's."}, "notes": ["The gradients are for atoms at rest. Vzz is the tensor's principal value of largest size. A coupling is the size of eQVzz/h, for the isotope's tabulated quadrupole moment Q (Stone, IAEA, INDC(NDS)-0833, 2021). A site's number counts its element's sites in the structure's order.", "Spin–orbit coupling is left out, which can move the gradients at and beside Ir and Sn. In our tests it moved some heavy elements' by next to nothing, and Bi's in Bi₂Se₃ by over half."], "caution": "Some of these results are doubtful; see the notes after them.", "structure": {"origin_choice": 2, "cell": {"a": 4.613, "c": 10.542}, "sites": [["La", "2c", 0.25, 0.25, 0.2527], ["Ir", "2c", 0.25, 0.25, 0.6282], ["Pd", "2a", 0.75, 0.25, 0], ["Sn", "2b", 0.75, 0.25, 0.5], ["Sn", "2c", 0.25, 0.25, 0.8726]], "relaxed_in": "r²SCAN", "starting_structure": "a calculated one from the Open Quantum Materials Database"}, "values": {"sites": {"La": {"Vzz_1e21_V_per_m2": 6.73, "asymmetry": 0.0, "isotope": "139La", "quadrupole_coupling_size_MHz": 33.5, "highest_NQR_line_MHz": 7.18}, "Ir": {"Vzz_1e21_V_per_m2": 0.24, "asymmetry": 0.0, "Vzz_axis": "along c (towards a neighbouring Sn)", "isotope": "191Ir", "quadrupole_coupling_size_MHz": 4.79, "highest_NQR_line_MHz": 2.4}, "Pd": {"Vzz_1e21_V_per_m2": 4.19, "asymmetry": 0.0, "isotope": "105Pd", "quadrupole_coupling_size_MHz": 66.8, "highest_NQR_line_MHz": 20.0}, "Sn1": {"Vzz_1e21_V_per_m2": -6.85, "asymmetry": 0.0}, "Sn2": {"Vzz_1e21_V_per_m2": -6.02, "asymmetry": 0.0}}}, "ground_state": {"method": "r²SCAN", "program": "our DFT code", "energy_above_hull_meV_per_atom": 0, "magnetic_order": "none"}, "notes_on_the_results": {"notes": ["At Ir, a coarser mesh of k-points changes the gradient by 8%.", "By Löwdin's projections in our DFT code, Ir's d orbitals hold 8.23 electrons, and dxy + dx²−y² − (dxz + dyz)/2 − dz² is −0.05, with z along the axis of Vzz. These counts move charge from anions to cations, so they compare only between sites with like neighbours, and to about 0.03 electron. A positive imbalance makes Vzz more positive, but uneven p orbitals, which aren't counted, often outweigh it.", "The gradient at Pd is what is left of large parts that cancel. In our repeats of gradients over 0.3 × 10²¹ V/m² that passed our other checks, our DFT code's and VASP's sizes differed by over a quarter at 3 of 36 sites of Pd.", "The gradient at Ir is less sure than the known error says.", "At La, Pd, Sn1 and Sn2, a coarser mesh of k-points may change the gradient by up to a quarter, or by 0.04 × 10²¹ V/m² where it is small."]}, "run_times": {"this_property": ["Our DFT code, r²SCAN single point with electric field gradients (10 atoms, 1,800 k-points): 2.2 min on 4 vCPUs (Intel Xeon).", "Our DFT code, r²SCAN single point with electric field gradients on a coarser k-mesh as a check (10 atoms, 784 k-points): 31 s on 4 vCPUs (Intel Xeon).", "Our DFT code, r²SCAN single point (10 atoms, 384 k-points): 31 s on 4 vCPUs (AMD EPYC).", "Together these used 13 vCPU-minutes."]}}